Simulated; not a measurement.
{"film": "amorphous SiO₂", "gas": "Kr", "method": "Plane-wave PAW DFT in VASP 6.6.1, at Γ, in fixed periodic cells with one neutral molecule or atom of the gas. The learned potential PET-MAD-S 1.6, with D3, proposed the sites and paths, and chose the optimiser's steps. Any structure here was then relaxed on r²SCAN+rVV10's own forces, with a cutoff of 400 eV and VASP's standard PAW datasets for most non-metals. Those settings also gave the vibrations, and leave multiple bonds such as N₂'s about 1% too long. Energies are single points at those structures, with more accurate datasets and a cutoff of 600 eV, in r²SCAN+rVV10, rev-vdW-DF2, PBE0-D3(BJ) and r²SCAN. The last lacks long-range dispersion, and any of them may prefer another site or path than the first's. Spin is assumed to be absent. Energies have no zero-point or thermal term, unless they say so.", "cells": "The film is modelled by 6 periodic cells, with no surface, which were chosen from 12 for a low energy, a wide gap and few dangling bonds. First the learned potential PET-MAD-S 1.6 quenched them from the melt at a median of about 80 K/ps, with springs to keep hot anions from pairing. r²SCAN, in an earlier build of our DFT code, then aged each by keeping whichever of over 100 local disturbances lowered it, and r²SCAN+rVV10 relaxed it to zero stress. This case tried 5 of them, with their atoms relaxed again in VASP.", "check_against_measurements": "This case has no verdict of its own. r²SCAN+rVV10's medians, with zero-point energy, were compared with measurements by marks that were set beforehand. For He, Ne, H₂, O₂, Ar and N₂ in plain, melt-quenched amorphous SiO₂ they're 0.07 eV from silica glass's heats of solution on average, and five bind too strongly. That passes the mark of 0.1 eV, but is 64% of their mean size, so it shows little more than that they're small. SiO₂ of ordinary density that was built by bond switching does the same.", "known_errors": "These are in r²SCAN+rVV10, with percentages of the values' mean size. A case's cells scatter by 0.12 eV (33%) on average, as a standard deviation, so a median of five is itself rough. In cells of 22 films, nearly all of light elements, eight k-points, relaxing at the final settings, or single points in a second code (our DFT code) each moved the value by at most 0.006 eV (under 2%) on average, as did eight copies of the cell with one molecule, in the learned potential. A harder search from another seed found a site more than 0.05 eV lower in 1 of 30 cells, by 0.38 eV (57% of that one).", "film_alone": {"atoms_in_a_cell": {"O": 72, "Si": 36}, "density_g_per_cm3": 2.27, "median_gap_at_Γ_eV": {"r²SCAN+rVV10": 6.23, "rev-vdW-DF2": 5.43, "PBE0-D3(BJ)": 8.24, "r²SCAN": 6.36}}, "definitions": "A cell's energy of solution is that of moving one molecule or atom from the vacuum to the lowest site found in that cell, and is negative where it binds. The gas has to stay whole, with no new covalent bond, though it may bind to a metal's ion, and H₂O, NH₃, HF and H₂ to any cation. The potential relaxed it from dozens of starts in each cell, and r²SCAN+rVV10 from the lowest few of those. A real film also has rare sites that cells so small lack, which could hold the first of a gas more tightly. The gas's vibrations are harmonic, with the film held. One whose force constant is negative or under 0.05 eV/Å² is listed as soft, and is raised to that wherever it's used. The film's strain energy is that of its atoms as they stand, with the gas taken away, minus the relaxed film's. Two of the film's atoms count as bonded up to 0.33 Å beyond their covalent radii's sum, but not a metal to a metal, Si or Ge, nor two cations that only share an edge. A bond is listed as broken or made only if their distance also changes by more than 0.5 Å.", "cells_with_a_value": 5, "median_energy_of_solution_eV": {"r²SCAN+rVV10": -0.29, "rev-vdW-DF2": -0.27, "PBE0-D3(BJ)": -0.31, "r²SCAN": -0.07}, "methods_with_dispersion_agree": {"on_the_sign": true, "spread_eV": 0.04, "as_a_percent_of_r²SCAN+rVV10's": 14}, "r²SCAN+rVV10's_median_with_the_gas's_zero-point_energy_eV": -0.28, "by_cell": {"cell 1": {"energy_above_the_free_gas_eV": {"r²SCAN+rVV10": -0.25, "rev-vdW-DF2": -0.18, "PBE0-D3(BJ)": -0.23, "r²SCAN": 0.01}, "r²SCAN+rVV10": {"zero-point_energy_above_the_free_gas's_eV": 0.01, "gas's_wavenumbers_per_cm": [30, 60, 80], "nearest_contacts_Å": "Kr···O 3.16, Kr···O 3.16, Kr···O 3.29, Kr···O 3.33, Kr···O 3.52, Kr···O 3.61", "gas's_Bader_charge": 0.01, "from_its_centre_to_the_untouched_film's_nearest_atom_Å": 3.09, "film's_largest_move_Å": "O 0.08", "film's_strain_energy_eV": 0.01, "film's_bonds_changed": "none", "film's_atoms_within_4_Å_of_that_centre": "O 2.22 2.19 -0.55; O -2.80 -0.44 -1.41; O 0.16 -2.66 1.93; O 2.08 1.70 1.96; O 0.16 -3.47 -0.57; O -2.65 1.16 2.16; O -1.43 -2.38 -2.38; O 2.35 -2.77 0.58; O -2.54 -2.70 -0.04; Si -2.74 -2.04 -1.50; O 2.70 -0.87 2.43; O -1.78 -1.14 3.09; Si 0.95 -3.53 0.81; O 1.54 1.59 -3.13; O -3.37 1.86 -0.24; Si 2.34 0.56 3.07; Si 2.60 2.80 0.90"}}, "cell 2": {"energy_above_the_free_gas_eV": {"r²SCAN+rVV10": -0.36, "rev-vdW-DF2": -0.36, "PBE0-D3(BJ)": -0.37, "r²SCAN": -0.12}, "r²SCAN+rVV10": {"zero-point_energy_above_the_free_gas's_eV": 0.01, "gas's_wavenumbers_per_cm": [20, 30, 40], "nearest_contacts_Å": "Kr···O 3.55, Kr···O 3.55, Kr···O 3.61, Kr···O 3.82, Kr···O 3.85, Kr···O 3.88", "gas's_Bader_charge": 0.01, "from_its_centre_to_the_untouched_film's_nearest_atom_Å": 3.54, "film's_largest_move_Å": "O 0.01", "film's_strain_energy_eV": 0.0, "film's_bonds_changed": "none", "film's_atoms_within_4_Å_of_that_centre": "O -1.39 3.26 -0.22; O 0.30 -1.04 -3.38; O 2.15 -2.36 1.67; O 3.08 2.24 0.38; O -0.08 -2.33 3.07; O -0.71 -3.70 0.93; O -3.50 1.77 -0.38; O 1.13 3.67 -0.93; O -2.61 -2.18 2.10"}}, "cell 3": {"energy_above_the_free_gas_eV": {"r²SCAN+rVV10": -0.33, "rev-vdW-DF2": -0.27, "PBE0-D3(BJ)": -0.31, "r²SCAN": -0.07}, "r²SCAN+rVV10": {"zero-point_energy_above_the_free_gas's_eV": 0.01, "gas's_wavenumbers_per_cm": [30, 50, 60], "nearest_contacts_Å": "Kr···O 3.30, Kr···O 3.42, Kr···O 3.42, Kr···O 3.45, Kr···O 3.53, Kr···O 3.54", "gas's_Bader_charge": 0.02, "from_its_centre_to_the_untouched_film's_nearest_atom_Å": 3.26, "film's_largest_move_Å": "O 0.07", "film's_strain_energy_eV": 0.0, "film's_bonds_changed": "none", "film's_atoms_within_4_Å_of_that_centre": "O -1.40 1.29 -2.70; O 2.38 2.27 -0.91; O 1.15 -0.25 3.22; O -1.95 0.08 2.85; O 2.72 -1.53 1.64; O -2.32 -1.30 -2.34; O 0.50 -2.68 2.30; O 3.55 -0.01 -0.56; O -1.85 -3.05 -0.57; O 1.32 -2.27 -2.49; Si -1.71 -0.17 -3.31; Si 1.68 -1.73 2.85; O -3.23 -1.51 1.16; O -3.48 1.12 1.01; Si -3.30 -0.14 1.99"}}, "cell 4": {"energy_above_the_free_gas_eV": {"r²SCAN+rVV10": -0.29, "rev-vdW-DF2": -0.3, "PBE0-D3(BJ)": -0.32, "r²SCAN": -0.09}, "r²SCAN+rVV10": {"zero-point_energy_above_the_free_gas's_eV": 0.0, "gas's_wavenumbers_per_cm": ["soft", 20, 30], "nearest_contacts_Å": "Kr···O 3.58, Kr···O 3.68, Kr···O 3.75, Kr···O 3.76, Kr···O 3.94, Kr···O 3.97", "gas's_Bader_charge": 0.01, "from_its_centre_to_the_untouched_film's_nearest_atom_Å": 3.57, "film's_largest_move_Å": "O 0.01", "film's_strain_energy_eV": 0.0, "film's_bonds_changed": "none", "film's_atoms_within_4_Å_of_that_centre": "O 1.38 -2.88 1.60; O -1.80 1.47 -2.85; O 1.66 3.34 0.36; O 0.48 -2.61 -2.67; O 3.16 -1.07 2.10; O -3.16 -0.73 -2.29"}}, "cell 5": {"energy_above_the_free_gas_eV": {"r²SCAN+rVV10": -0.19, "rev-vdW-DF2": -0.11, "PBE0-D3(BJ)": -0.15, "r²SCAN": 0.08}, "r²SCAN+rVV10": {"zero-point_energy_above_the_free_gas's_eV": 0.01, "gas's_wavenumbers_per_cm": [40, 60, 90], "nearest_contacts_Å": "Kr···O 3.13, Kr···O 3.17, Kr···O 3.23, Kr···O 3.29, Kr···O 3.31, Kr···O 3.42", "gas's_Bader_charge": 0.02, "from_its_centre_to_the_untouched_film's_nearest_atom_Å": 3.05, "film's_largest_move_Å": "O 0.09", "film's_strain_energy_eV": 0.03, "film's_bonds_changed": "none", "film's_atoms_within_4_Å_of_that_centre": "O -0.03 0.99 -2.97; O 0.71 -0.37 3.07; O -1.72 -0.91 2.58; O 0.89 -2.83 -1.42; O -2.50 1.02 -1.91; O 3.35 -0.02 -0.69; O -1.19 3.12 -1.05; O 3.00 -0.36 1.92; Si 2.06 0.51 2.89; O 1.97 2.04 2.25; Si -2.60 2.33 -0.98; O -3.03 2.03 0.55; O 2.28 1.85 -2.26; Si -1.61 0.94 -3.26; Si 3.63 -0.98 0.57; Si -0.48 -1.36 3.52; O 3.04 -2.41 0.16; Si 3.44 1.50 -1.23"}}}, "run_times": ["r²SCAN+rVV10 relaxation and vibrations of the free gas, in VASP (1 atoms): 47 s on 16 vCPUs (AMD EPYC).", "single points in r²SCAN+rVV10, then rev-vdW-DF2, then r²SCAN, then PBE0-D3(BJ), in VASP, 16 runs (1 to 109 atoms): 177 to 1,500 s each on 16 vCPUs (AMD EPYC, Intel Xeon).", "r²SCAN+rVV10 relaxation of the film alone, in VASP, 10 runs (108 atoms): 171 to 3,885 s each on 16 vCPUs (AMD EPYC, Intel Xeon).", "the search for sites and paths with the learned potential PET-MAD-S 1.6, 5 runs (109 atoms): 1,234 to 2,727 s each on 16 vCPUs (AMD EPYC).", "r²SCAN+rVV10 relaxation of the gas at a site, in VASP, 14 runs (109 atoms): 150 to 881 s each on 16 vCPUs (AMD EPYC, Intel Xeon).", "r²SCAN+rVV10 search for the saddle at a top, in VASP, 6 runs (109 atoms): 355 to 509 s each on 16 vCPUs (AMD EPYC, Intel Xeon).", "r²SCAN+rVV10 relaxations from both sides of the highest top, in VASP, 5 runs (109 atoms): 955 to 2,002 s each on 16 vCPUs (AMD EPYC, Intel Xeon).", "single points in r²SCAN+rVV10, in VASP, 10 runs (108 atoms): 168 to 300 s each on 16 vCPUs (AMD EPYC, Intel Xeon).", "r²SCAN+rVV10 vibrations of the gas in the held film, in VASP, 10 runs (109 atoms): 374 to 635 s each on 16 vCPUs (AMD EPYC, Intel Xeon)."]}